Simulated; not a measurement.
{"formula": "NaCO2Cl", "space_group": "C2/m", "property": "Bader charges", "method": {"name": "r²SCAN, with Bader's analysis of the density", "program": "our DFT code", "known_error": "In our tests on over 100 crystals, our DFT code's and VASP's mean charges of an element differed by 0.01 e in the median, and by about 0.3 e at most, in perchlorates, where our DFT code's match a calculation with all the electrons."}, "notes": ["A Bader charge is not an oxidation state: in a salt it's usually smaller, and in an alloy it also counts how the atoms share the space.", "Our own script averages the atoms' charges, and gives any maximum of the density on a bond between two like atoms of a non-metal or metalloid to those atoms.", "The remaining notes are on the crystal's structure and ground state.", "The gap in r²SCAN is typically 20 to 30% too narrow, by our tests."], "values": {"mean_charges_e": {"Na": 0.89, "C": 2.4, "O": -1.22, "Cl": -0.86}, "mean_basin_volumes_Å3": {"Na": 9.0, "C": 4.8, "O": 20.1, "Cl": 37.2}}, "structure": {"cell": {"a": 5.437, "b": 5.514, "c": 6.716, "beta": 113.91}, "sites": [["Na", "2a", 0, 0, 0], ["C", "2c", 0, 0, 0.5], ["O", "4i", 0.1358, 0, 0.4041], ["Cl", "2b", 0, 0.5, 0]], "relaxed_in": "r²SCAN", "starting_structure": "a calculated one from the Alexandria database"}, "ground_state": {"method": "r²SCAN", "program": "our DFT code", "energy_above_hull_meV_per_atom": 39, "magnetic_order": "none"}, "run_times": {"this_property": ["Our DFT code, r²SCAN single point with Bader charges (5 atoms, 484 k-points): 11 s on 4 vCPUs (Intel Xeon)."]}}